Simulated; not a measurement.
{"formula": "FeNi4Al", "space_group": "C2/m", "property": "magnetic ground state among collinear orders", "method": {"name": "r²SCAN", "program": "dft", "known_error": "On metals of V to Ni other than oxides and halides in our tests, it told rightly whether a magnet has a net moment or is an antiferromagnet in 82 of 96, made strong magnets' net moments 14% too large on average, and gave moments to 13 of 22 that have no magnetic order. Its competing phases and elements may have used any of our builds. Put on one zero, their energies agreed within 0.13 meV per atom in nine of ten, but about one magnetic run in fifty ended in another state."}, "notes": ["The moments are spins alone, and a site's is that within a sphere whose radius is about 0.4 of its atom's shortest bond.", "A label such as Ni1 counts that element's sites, in the structure's order.", "r²SCAN puts the magnetic metals Cr, Fe and Co too low in energy beside many of their compounds, so one that has been made can seem unstable, most of all where that element is among its competing phases.", "Plain r²SCAN's moments in the antiferromagnetic metals that we tested were about right where the measured ones are large, but 1 to 2 μB too high where those are about 2 μB or less. Plain r²SCAN also gives moments, small or large, to many metals that have no magnetic order."], "caution": "Some of these results are doubtful; see the notes after them.", "structure": {"cell": {"a": 8.405, "b": 2.611, "c": 6.621, "beta": 113.08}, "sites": [["Fe", "2a", 0, 0, 0], ["Ni", "4i", 0.3333, 0, 0.1657], ["Ni", "4i", 0.3362, 0, 0.6696], ["Al", "2c", 0, 0, 0.5]], "relaxed_in": "r²SCAN", "starting_structure": "a calculated one from the Alexandria database"}, "values": {"magnetic_order": "antiferromagnetic", "kind_of_order_is_decided_in_this_method": true, "net_moment_μB_per_formula_unit": 0.0, "site_moments_μB": {"Fe": [3.06, -3.06], "Ni1": [0.47, -0.47], "Ni2": [0.41, -0.41]}, "list_of_orders": [{"order": "the ground state's order (spins opposed in none of the Fe–Fe pairs at 2.60 Å, none at 4.40 Å and all at 6.46 Å)", "energy_meV_per_magnetic_atom": -4.5}, {"order": "spins opposed in none of the Fe–Fe pairs at 2.60 Å, none at 4.40 Å and half at 6.46 Å", "energy_meV_per_magnetic_atom": -2.7}, {"order": "parallel spins", "energy_meV_per_magnetic_atom": 0}, {"order": "spins opposed in none of the Fe–Fe pairs at 2.60 Å, half at 4.40 Å and all at 6.46 Å", "energy_meV_per_magnetic_atom": 43}, {"order": "spins opposed in all of the Fe–Fe pairs at 2.60 Å, half at 4.40 Å and half at 6.46 Å", "energy_meV_per_magnetic_atom": 214}]}, "ground_state": {"method": "r²SCAN", "program": "dft", "energy_above_hull_meV_per_atom": 86}, "notes_on_the_results": {"notes": ["By their coarse meshes of k-points, the list's energies can be several meV off.", "Spins are parallel out to 5.75 Å, and opposed in all of the Fe–Fe pairs at 6.43 Å and in all at 6.62 Å. The spins form alternating (001) layers, 6.1 Å apart.", "This is the lowest state found from 12 collinear starts. The list's distances and energies, per Fe, are from rougher runs with fewer k-points, on the structure relaxed from parallel spins. With the two compared states relaxed and with the full k-points, this state lies 8.4 meV per Fe below parallel spins. The list leaves out further states, from +72 up."]}}